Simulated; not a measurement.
{"formula": "Sr2Ir2ZnGa", "space_group": "Ibam", "property": "orbital make-up of the electronic states", "method": {"name": "r²SCAN, with Löwdin's projections of the states", "program": "our DFT code", "known_error": "In our tests on 61 crystals, our DFT code and VASP agreed within 0.05 eV on a centre and 1 point on a share nine times in ten, but another choice of orbitals often changes a share by 10 to 60% of itself, and typically moves a centre by 0.1 eV, or by 0.3 for an early metal's d and 0.7 for a metal's p."}, "notes": ["Our DFT code projects the states on free atoms' orbitals, made orthogonal by Löwdin's method, and our own script averages over energy, so counts and shares are approximate.", "A shell's centre is the mean energy of the middle 80% of its filled states, over all its element's atoms, and its marks are the means around their 10% and 90% points. Its count includes its share of the bonds, so a formally empty shell has one too.", "In our tests against measurement (in arXiv:1505.05245 and arXiv:2007.11150), r²SCAN put the d states of Zn and Cd 1.6 to 3.2 eV too high.", "Energies are from the Fermi level, and states are counted down to −12 eV, or −17 for Zn 3d, Ga 4s and Ga 4p. A shell may have gaps between its marks, so its centre is a mean and needn't be a level. Weight in a distant band can pull a mark far out, and the centre too.", "Densities of states are of both spins, and are converged to about 5%, except beside narrow peaks and in dips. Those at the Fermi level are averaged over about 0.1 eV, so beside a steep edge they take in its tail.", "The rest of the states lies in shells that aren't named, such as most elements' outer s, or in no orbital, as between the atoms. Most metals' empty p shells aren't projected on, so their neighbours' counts and shares take in part of that weight.", "The empty d shell of Sr is projected on for the shares, and not for the counts.", "The d shell of Sr is wide enough to take in part of the neighbours' states, so its weight at the Fermi level can be too high.", "These states are calculated without spin–orbit coupling, which would split Ir 5d."], "values": {"filled_shells": {"Ir 5d": {"electrons_per_atom": 8.6, "centre_eV": -1.84, "lower_mark_eV": -3.5, "upper_mark_eV": -1.1}, "Zn 3d": {"electrons_per_atom": 10.0, "centre_eV": -6.98, "lower_mark_eV": -7.2, "upper_mark_eV": -6.6}, "Ga 4s": {"electrons_per_atom": 1.3, "centre_eV": -6.57, "lower_mark_eV": -8.5, "upper_mark_eV": -1.5}, "Ga 4p": {"electrons_per_atom": 2.2, "centre_eV": -3.57, "lower_mark_eV": -6.5, "upper_mark_eV": -1.4}}, "states_at_the_fermi_level_per_eV_per_atom": 0.21, "mean_states_per_eV_per_atom_in_ranges_from_the_fermi_level": {"−1.5 to 0 eV": 1.06, "−0.3 to 0 eV": 0.31, "0 to 0.3 eV": 0.26, "0 to 1.5 eV": 0.48}, "shares_at_the_fermi_level_percent": {"Sr 4d": 31, "Ir 5d": 27, "Ga 4p": 6, "Ga 4s": 5, "Zn 3d": 1, "the rest": 31}, "states_at_the_fermi_level_per_eV_per_atom_of_its_element": {"Sr 4d": 0.19, "Ir 5d": 0.17, "Zn 3d": 0.008, "Ga 4s": 0.063, "Ga 4p": 0.08}}, "structure": {"cell": {"a": 6.209, "b": 13.908, "c": 6.222}, "sites": [["Sr", "8j", 0.2467, 0.1696, 0], ["Ir", "8j", 0.2412, 0.4085, 0], ["Zn", "4a", 0, 0, 0.25], ["Ga", "4b", 0.5, 0, 0.25]], "relaxed_in": "r²SCAN", "starting_structure": "a calculated one from the Alexandria database"}, "ground_state": {"method": "r²SCAN", "program": "our DFT code", "energy_above_hull_meV_per_atom": 73, "magnetic_order": "none"}, "notes_on_the_results": {"notes": ["Within 1.5 eV of the Fermi level the density of states, per eV and atom and averaged over about 0.1 eV, is highest (3.70) at −1.40 eV. It stays above half of that from −1.68 to −1.23 eV, which reaches beyond those 1.5 eV. Within 1.5 eV of the Fermi level it is lowest (0.19) at +0.05 eV."]}, "run_times": {"this_property": ["Our DFT code, r²SCAN single point with density of states, 2 runs (12 atoms, 6×6×6 k-mesh, 12×12×12 k-mesh for the density of states): 46 to 47 s each on 16 vCPUs (AMD EPYC).", "Of these, the runs added for the analysis of the shells (methods run: r²SCAN) used 12 vCPU-minutes.", "Of these, the runs added for the analysis of the Fermi level (methods run: r²SCAN) used 13 vCPU-minutes.", "A calculation may also rest on runs that weren't added for it."]}}